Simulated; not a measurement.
{"what": "The least recoil energy that knocks Hf off a surface, as in sputtering and in the ion step of plasma atomic layer etching", "surface": "bare amorphous HfO₂, then modified (O replaced by 2 F: 3 in the cell, or 2.5 per nm²)", "kick": "It's given to the Hf atom, along the outward normal.", "series": "Other records change the material, its ending, the modifier, its coverage, the kicked atoms or the angle.", "method": "Born–Oppenheimer molecular dynamics in plane-wave PAW DFT, with r²SCAN in VASP, a cutoff of 400 eV and no dipole correction. It has Γ alone, Gaussian smearing of 0.08 eV, whose free energy it follows, and the PAW files F, H, Hf_pv and O.", "search": "The kicked atoms are given one common velocity, and the rest start still, at 0 K. Velocity Verlet moves them on VASP's forces, with no thermostat and a time step that keeps each move under about 0.1 Å. As bonds stretch, the electrons are solved again from spin-polarised starts, and a lower state is taken. A trial near the threshold then goes back to about where that state became the lower. The energy that it still gains is added to the outward motion of the kicked atoms and their ligands. A trial ends once the leading atom has turned back, or has come clear, with whatever it carries, by 2.5 Å more than the covalent radii's sum and at least 4 Å, or by 0.8 Å less once it's over the whole slab and pulled by under 0.2 eV/Å. One that does neither in 1.6 ps or 700 steps, or that nears the slab's next image, counts as not leaving. One that is clear counts as leaving if it has energy to spare. That is its kinetic energy along the normal, less the binding that remains and the numerical drift of the total energy, of which a hot molecule, or one with atoms that weren't kicked, is charged only its rise's share. The binding comes from the slab and the fragment calculated apart, each neutral and as it stands. Kicks are tried until one that takes it off and one that doesn't lie within 6%. That assumes that a stronger kick never does less, which can fail where the atom runs into others or can take them with it. Where that seemed likely, a weaker kick was tried too.", "limits": "This is one site and one direction, and counts only the first flight. What leaves is taken to be neutral, and the electrons stay in their lowest state that was found. Their total spin is free to change, which a real flight may be too quick for, and would then cost more. There are no vibrations, which would spread the threshold, and no spin–orbit coupling, which would lower it for a heavy open-shell atom. It isn't the ion energy at which sputtering begins, since an ion passes on only part of its energy, and that has to be turned outwards.", "check_against_measurements": "Three thresholds in r²SCAN were checked against electron-beam damage. A threshold's largest part is the energy to free an atom, which was checked by 24 elements' cohesive energies, without zero-point or spin–orbit terms. In r²SCAN those are a mean of 0.36 eV (6%) off, and the differences between elements 0.51 eV (25%), of which 94% have the right sign. The three thresholds meet the marks that were set beforehand, and those differences miss theirs, of 20%. Neither check has a surface of this sort, so it's unchecked.", "slab": "Hf₂₈F₆H₆O₅₆, over 119 Å². The slab was cut from a glass that the learned potential PET-MAD-S 1.6 quenched from the melt, and that r²SCAN+rVV10 relaxed to zero stress. Its lower part is held, and carries three split water molecules. That potential placed the water, and annealed the slab, and r²SCAN+rVV10 then chose among several forms. Of the surface before its modification: This is one patch of 1.2 nm² of one glass, whose sites differ from each other and from other patches'. The modified layer is the lowest, in r²SCAN+rVV10 in our DFT code, of those that learned potentials proposed after 6,111 trial structures. A plasma leaves a layer that is less ordered, and often thicker. Its lattice is r²SCAN+rVV10's, from our DFT code. Its free atoms were relaxed in r²SCAN in VASP, to a largest force of 0.04 eV/Å.", "threshold_in_r²SCAN": {"eV": 14.0, "between_eV": [13.91, 14.36], "found": "where the spare energy vanishes, by interpolation", "the_Hf_leaves_just_above_it_as": "HfF₄"}, "the_kicked_atoms": {"about": "In r²SCAN, before the kick. Bonds are judged by distance, up to 1.25 times the covalent radii's sum, but none is counted between a compound's cations, and only one for an H on a non-metal. Bader's charges scatter by about 0.1 e between like atoms.", "kicked_mass_Da": 178.5, "depth_of_the_Hf_under_the_highest_atom_Å": 2.83, "bonds_to_the_rest_Å": {"Hf–O": [1.95, 2.01, 2.02], "Hf–F": [2.14, 2.18, 2.31, 2.44]}, "in_the_way": "Going straight, a kicked Hf would pass 1.95 Å from F 95. They're 2.18 Å apart at rest, and their covalent radii sum to 2.32. That atom is carried off too.", "Bader_charges_e": {"the_kicked_Hf": 2.68, "mean_of_the_atoms_that_hold_it": {"F": -0.76, "O": -1.26}}, "the_slab's_gap_on_these_k_points_eV": 4.36}, "frozen_removal_energy": {"about": "The energy to take the kicked atoms far away with every atom frozen, theirs and the slab's, as single points on the r²SCAN structure. The slab and the free atoms are each neutral, and each the lowest that a few starting spins led to. The other methods start from r²SCAN's electronic states, and only rVV10 has long-range dispersion. Nothing relaxes, so it's more than a desorption energy.", "eV": {"r²SCAN": 25.68, "r²SCAN+rVV10": 25.98, "PBEsol": 25.43, "RPBE": 23.01, "HSE06": 26.09}, "the_methods": "agree that it costs energy", "spread_eV": 3.07, "spread_%_of_r²SCAN's": 12.0, "moments_in_r²SCAN_μB": {"free Hf": 2, "the slab that is left": 4.0}}, "trials_in_r²SCAN": [{"kick_eV": 13.05, "outcome": "the Hf turned back", "after_fs": 493, "steps_calculated": 173, "highest_rise_Å": 3.37, "drift_of_the_total_energy_%_of_the_kick": 7.7}, {"kick_eV": 13.91, "outcome": "HfF₄ comes clear, but would fall back", "after_fs": 715, "steps_calculated": 246, "highest_rise_Å": 5.93, "binding_that_remains_eV": 0.08, "spare_eV": -0.45, "drift_of_the_total_energy_%_of_the_kick": 11.4}, {"kick_eV": 14.36, "outcome": "HfF₄ leaves", "after_fs": 343, "steps_calculated": 132, "highest_rise_Å": 5.08, "binding_that_remains_eV": 0.06, "spare_eV": 1.23, "drift_of_the_total_energy_%_of_the_kick": 4.8}, {"kick_eV": 14.83, "outcome": "HfF₄ leaves", "after_fs": 345, "steps_calculated": 137, "highest_rise_Å": 5.53, "binding_that_remains_eV": 0.04, "spare_eV": 1.73, "drift_of_the_total_energy_%_of_the_kick": 5.4}, {"kick_eV": 16.85, "outcome": "HfF₄ leaves", "after_fs": 290, "steps_calculated": 124, "highest_rise_Å": 6.16, "kinetic_energy_along_the_normal_eV": 4.44, "binding_that_remains_eV": -0.01, "spare_eV": 4.08, "drift_of_the_total_energy_%_of_the_kick": 3.9}, {"kick_eV": 21.75, "outcome": "HfF₄ leaves", "after_fs": 201, "steps_calculated": 96, "highest_rise_Å": 5.75, "kinetic_energy_along_the_normal_eV": 8.83, "binding_that_remains_eV": -0.03, "spare_eV": 8.57, "drift_of_the_total_energy_%_of_the_kick": 2.0}, {"kick_eV": 36.25, "outcome": "HfF₄ leaves", "after_fs": 135, "steps_calculated": 89, "highest_rise_Å": 5.56, "kinetic_energy_along_the_normal_eV": 19.66, "binding_that_remains_eV": -0.08, "spare_eV": 19.58, "gained_by_changes_of_spin_state_eV": 0.01, "drift_of_the_total_energy_%_of_the_kick": 0.6}], "the_slowest_flight_that_left": {"about": "In r²SCAN, after the kick of 14.36 eV. The rise, the kinetic energy and the pull are along the normal, for the centre of mass of the kicked atoms with any ligands that hung on them, less any that have broken away. Their moment is that within the PAW spheres, which hold only part of it.", "columns": ["fs", "rise_Å", "kinetic_energy_eV", "the_cell's_potential_energy_eV", "pull_back_eV_per_Å", "moment_μB"], "rows": [[14.76, 0.56, 11.5, 2.58, 8.4, 0.0], [31.57, 1.08, 6.72, 6.02, 8.92, 0.0], [52.57, 1.56, 3.3, 7.74, 5.0, 0.0], [81.95, 2.02, 1.65, 9.62, 2.17, 0.0], [122.67, 2.52, 1.2, 10.34, 0.98, 0.0], [161.85, 3.05, 2.25, 9.65, 0.37, 0.0], [194.56, 3.53, 1.78, 9.95, 2.27, 0.0], [234.15, 4.01, 1.06, 10.23, 3.22, 0.0], [288.09, 4.5, 0.75, 10.04, 0.53, 0.0], [337.83, 5.01, 1.28, 9.79, -0.35, 0.0]], "hardest_pull_eV_per_Å": 9.34, "at_a_rise_of_Å": 0.82, "as_HfF₄_comes_clear": {"angle_from_the_normal_deg": 4, "kinetic_energy_of_its_sideways_motion_eV": 0.01, "kinetic_energy_of_its_rotation_and_vibration_eV": 2.52, "kinetic_energy_of_the_slab_eV": 1.11, "largest_move_of_an_atom_of_the_slab_Å": 1.55}}, "least_energy_of_a_particle_that_could_give_the_kick": {"about": "By the kinematics of one elastic head-on collision, from the r²SCAN threshold. They hold only for one direct hit from behind the atom, as by an electron that has crossed a thin foil, and aren't thresholds for a plasma's ions.", "an_ion_eV": {"He": 164.0, "Ne": 38.4, "Ar": 23.5, "Kr": 16.1, "Xe": 14.4}, "an_electron_keV": 684.0}, "tests_of_the_method": {"The frozen removal energy in r²SCAN on a shifted 2×2 mesh": {"eV": 25.68, "difference_eV": 0.01, "difference_%": 0.0}}, "structure": {"about": "In Å, with atoms counted from 0.", "cell": [[11.045, 0.0, 0.0], [-0.301, 10.819, 0.0], [0.0, 0.0, 26.7]], "symbols": ["O", "O", "O", "Hf", "Hf", "O", "O", "O", "Hf", "O", "Hf", "Hf", "O", "O", "O", "O", "O", "Hf", "O", "Hf", "Hf", "O", "O", "O", "O", "O", "O", "Hf", "O", "O", "Hf", "O", "Hf", "Hf", "O", "Hf", "O", "O", "O", "Hf", "O", "H", "H", "O", "H", "H", "O", "H", "H", "O", "Hf", "O", "O", "O", "O", "O", "Hf", "Hf", "O", "O", "Hf", "O", "O", "Hf", "O", "O", "O", "O", "Hf", "O", "Hf", "O", "Hf", "O", "O", "O", "O", "Hf", "O", "Hf", "Hf", "Hf", "O", "O", "O", "Hf", "Hf", "O", "O", "O", "F", "F", "F", "F", "F", "F"], "positions": [[4.261, 1.958, 4.916], [9.528, 8.735, 4.066], [10.165, 4.413, 4.75], [1.026, 4.792, 4.981], [-0.088, 9.996, 4.558], [4.146, 7.474, 2.655], [6.901, 8.256, 4.61], [1.971, 3.436, 3.627], [3.057, 7.979, 4.209], [5.046, 4.194, 6.951], [2.333, 1.742, 4.914], [5.618, 2.347, 6.356], [9.872, 0.572, 5.287], [7.57, 2.533, 5.751], [1.544, 9.102, 3.87], [0.983, 5.385, 6.872], [2.018, 6.307, 4.3], [8.725, 8.243, 5.782], [9.403, 6.454, 6.39], [8.717, 4.309, 6.109], [5.617, 9.168, 6.042], [10.53, 9.066, 6.431], [4.279, 2.08, 8.061], [5.564, 0.263, 6.567], [1.72, 0.124, 5.932], [3.958, 7.954, 6.117], [6.887, 7.56, 6.973], [8.797, 1.012, 6.78], [7.66, 9.826, 6.836], [9.74, 2.813, 7.216], [-0.152, 6.857, 7.828], [7.726, 4.499, 7.956], [0.732, 10.249, 7.7], [0.517, 3.438, 7.92], [1.548, 3.061, 6.13], [6.206, 5.764, 7.69], [1.466, 8.172, 7.661], [6.846, 1.814, 8.203], [5.192, 9.052, 8.168], [3.387, 7.977, 8.179], [6.962, 5.309, 5.578], [6.879, 6.044, 4.958], [6.892, 8.544, 3.691], [1.034, 0.885, 3.479], [0.503, 1.544, 3.021], [2.618, 3.776, 3.006], [4.565, 9.685, 4.312], [4.377, 10.627, 4.22], [3.936, 6.808, 2.0], [4.178, 6.146, 8.344], [4.049, 3.958, 8.805], [9.397, 8.095, 8.837], [9.943, 0.193, 8.266], [10.317, 5.045, 8.627], [5.794, 4.369, 9.61], [2.76, 10.192, 8.589], [5.168, 0.325, 8.645], [7.378, 8.702, 8.742], [0.962, 1.496, 8.355], [3.822, 2.729, 10.546], [7.403, 3.173, 9.598], [-0.04, 3.142, 10.26], [0.423, 6.85, 9.932], [4.49, 5.273, 12.886], [6.767, 6.869, 9.401], [0.414, 9.902, 9.727], [4.448, 0.103, 10.543], [6.7, 10.452, 9.503], [10.741, 1.063, 9.997], [8.319, 4.722, 10.783], [10.312, 5.133, 10.61], [8.809, 1.764, 10.331], [2.225, 10.116, 10.746], [2.059, 4.048, 9.167], [6.414, 1.885, 10.937], [7.843, 8.671, 10.91], [3.002, 8.091, 10.233], [10.141, 8.605, 10.775], [6.106, 6.271, 12.518], [7.505, 6.596, 11.213], [7.503, 11.032, 11.165], [4.669, 1.597, 11.888], [1.546, 1.185, 11.034], [9.521, 10.501, 11.343], [0.869, 5.019, 11.831], [1.928, 3.306, 11.1], [1.937, 6.846, 11.383], [9.512, 6.822, 11.621], [0.982, 8.614, 11.841], [3.308, 5.176, 11.298], [3.062, 10.89, 12.637], [2.943, 2.794, 12.86], [4.062, 5.027, 14.721], [6.179, 11.005, 12.715], [3.18, 6.963, 13.06], [5.368, 3.419, 12.853]], "held_atoms": [0, 1, 2, 3, 4, 5, 6, 7, 8, 9, 10, 11, 12, 13, 14, 15, 16, 17, 18, 19, 20, 21, 22, 23, 24, 25, 26, 27, 28, 29, 30, 31, 32, 33, 34, 35, 36, 37, 38, 39, 40, 41, 42, 43, 44, 45, 46, 47, 48], "kicked_atoms": [81], "direction_of_the_kick": [0, 0, 1], "moves_of_over_0.2_Å_by_the_end_of_the_trial_at_14.36_eV": {"O 59": [0.06, 0.45, 0.16], "Hf 63": [0.02, 0.37, -0.48], "O 71": [0.16, 0.01, -0.25], "Hf 72": [0.25, 0.2, -0.16], "O 74": [0.39, 0.16, 0.24], "O 76": [-0.04, 0.23, 0.0], "O 78": [0.12, 0.27, -0.13], "Hf 79": [0.2, -0.02, -0.09], "Hf 80": [0.04, 0.21, -0.19], "Hf 81": [0.26, 0.33, 5.08], "O 84": [0.23, -0.05, -0.04], "O 87": [0.2, -0.02, -0.05], "O 89": [0.18, 0.62, -0.43], "F 90": [2.94, 0.8, 5.13], "F 91": [1.1, -0.25, 5.68], "F 92": [0.03, -0.92, -1.24], "F 93": [-1.71, 3.62, 3.88], "F 95": [-1.49, -2.62, 2.74]}}, "run_times": ["r²SCAN relaxation in VASP (96 atoms): 807 s on 16 vCPUs (Intel Xeon).", "single point in VASP (r²SCAN), 10 runs (91 to 96 atoms): 136 to 1,508 s each on 16 vCPUs (AMD EPYC, Intel Xeon).", "single points of a free atom or molecule in VASP, in several spin states (r²SCAN), 7 runs (1 to 5 atoms): 237 to 712 s each on 16 vCPUs (AMD EPYC, Intel Xeon).", "a leg of a r²SCAN trajectory in VASP, 32 runs (96 atoms): 707 to 5,625 s each on 16 vCPUs (AMD EPYC, Intel Xeon).", "single points in VASP (r²SCAN, r²SCAN+rVV10, PBEsol, RPBE), 2 runs (95 to 96 atoms): 314 to 984 s each on 16 vCPUs (AMD EPYC, Intel Xeon).", "single points of a free atom or molecule in VASP, in several spin states (r²SCAN, r²SCAN+rVV10, PBEsol, RPBE) (1 atoms): 642 s on 16 vCPUs (AMD EPYC).", "r²SCAN single point in VASP, with Bader's charges by critic2 (96 atoms): 147 s on 16 vCPUs (AMD EPYC).", "single points in VASP (r²SCAN, HSE06), 2 runs (95 to 96 atoms): 936 to 3,261 s each on 16 vCPUs (AMD EPYC).", "single points of a free atom or molecule in VASP, in several spin states (r²SCAN, HSE06) (1 atoms): 798 s on 16 vCPUs (Intel Xeon)."]}